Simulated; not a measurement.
{"formula": "Hf5Ge3B", "space_group": "P6_3/mcm", "property": "plasma frequency and Fermi velocity", "method": {"name": "r²SCAN", "program": "The DFT code and BoltzTraP2 26.3.1", "known_error": "In our tests on 28 metals, its plasma frequencies missed the measured ones by 13% in the median and were mostly too high, most of all in the magnets Fe and FeSn, at 1.7 and 2.6 times the measured."}, "notes": ["BoltzTraP2 interpolated the bands from 2592 irreducible k-points. The sums over the Fermi surface are at 300 K, without spin–orbit coupling. The plasma frequency is Drude's, unscreened. All electrons are taken to have one mean free path λ, which isn't calculated. Correlations that make electrons heavier are left out."], "values": {"plasma_frequency_eV": 2.77, "rms_fermi_velocity_1e5_m_per_s": 2.91, "resistivity_times_mean_free_path_1e-16_ohm_m2": 20.7, "lowest_plasma_frequency_eV": 2.22, "highest_plasma_frequency_eV": 3.62, "resistivity_times_mean_free_path_along_best_axis_1e-16_ohm_m2": 12.8, "resistivity_times_mean_free_path_along_worst_axis_1e-16_ohm_m2": 29.9}, "structure": {"cell": {"a": 8.013, "c": 5.582}, "sites": [["Hf", "4d", "1/3", "2/3", 0], ["Hf", "6g", 0.2407, 0, 0.25], ["Ge", "6g", 0.6021, 0, 0.25], ["B", "2b", 0, 0, 0]], "relaxed_in": "r²SCAN", "starting_structure": "a calculated one from the Open Quantum Materials Database"}, "ground_state": {"method": "r²SCAN", "program": "dft", "energy_above_hull_meV_per_atom": 10, "magnetic_order": "none"}, "notes_on_the_results": {"notes": ["The plasma frequency is 2.22 eV in the ab plane and 3.62 along c, with a root mean square of 2.77. On their own k-mesh, these sums have 0.60 states per eV and atom at the Fermi level.", "The resistivity times λ is 29.9 × 10⁻¹⁶ Ω m² in the ab plane and 12.8 along c, with a harmonic mean of 20.7."]}, "run_times": {"this_property": ["r²SCAN single point with band energies, 12 runs (18 atoms, 175 k-points): from 9 s (bands at 70 k-points) to 4.6 min (bands at 1,296 k-points) on 16 vCPUs, summing to 19 min.", "BoltzTraP2, band interpolation and Boltzmann transport, 6 runs (18 atoms): from 3 s (8 bands, 171 irreducible k-points) to 54 s (8 bands, 2,592 irreducible k-points) on 4 vCPUs (Intel Xeon), summing to 80 s.", "Together these used 5.1 vCPU-hours."]}}